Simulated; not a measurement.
{"formula": "Zr5Fe4Ir", "space_group": "P4/mmm", "property": "Mössbauer parameters", "of": {"nucleus": "193Ir"}, "method": {"name": "r²SCAN", "program": "dft", "known_error": "These runs use the DFT code's usual PAW data, as the ground state did."}, "notes": ["The hyperfine field rests on the calculated magnetic order, leaves out its orbital and dipolar parts, which can be as large, and isn't given as a value. It has hardly been tested at this nucleus, and may be several times off.", "Spin–orbit coupling is left out, which can move the gradients at and beside Ir. In our tests it moved some heavy elements' by next to nothing, and Bi's in Bi₂Se₃ by over half.", "The gradients are those of the magnetic state, whose order, uneven filling of the orbitals or slight distortion can give a site a gradient or an asymmetry that the structure's symmetry forbids.", "The remaining notes are on the crystal's structure and ground state.", "r²SCAN puts the magnetic metals Cr, Fe and Co too low in energy beside many of their compounds, so one that has been made can seem unstable, most of all where that element is among its competing phases.", "r²SCAN can give a metal moments that are too large, or that the real one lacks, and can choose the wrong order."], "caution": "The crystal's structure or ground state is in some doubt; see the notes after the results.", "structure": {"cell": {"a": 3.227, "c": 16.231}, "sites": [["Zr", "1a", 0, 0, 0], ["Zr", "2g", 0, 0, 0.1999], ["Zr", "2g", 0, 0, 0.395], ["Ir", "1d", 0.5, 0.5, 0.5], ["Fe", "2h", 0.5, 0.5, 0.0996], ["Fe", "2h", 0.5, 0.5, 0.3013]], "relaxed_in": "r²SCAN", "starting_structure": "a guess, made by putting other elements into a known structure and scaling its cell"}, "values": {"sites": {"Ir": {"isomer_shift_mm_per_s": 1.45, "quadrupole_splitting_mm_per_s": -1.99, "Vzz_1e21_V_per_m2": -12.9, "asymmetry": 0, "Vzz_axis": "along c", "contact_hyperfine_field_T": null}}}, "ground_state": {"method": "r²SCAN", "program": "dft", "energy_above_hull_meV_per_atom": 127, "magnetic_order": "ferrimagnetic", "kind_of_order_is_decided_in_this_method": false}, "notes_on_the_results": {"notes": ["The parameters are for atoms at rest. Velocities are for the γ ray of 73 keV. The splitting has the sign of eQVzz, for the ground level's tabulated quadrupole moment Q of +751 mb (Stone, IAEA, INDC(NDS)-0833, 2021).", "At Ir the calculation gives a contact hyperfine field of −17.3 T, counted as positive along the crystal's net spin moment.", "By Löwdin's projections in the DFT code, Ir's d orbitals hold 8.03 electrons, and dxy + dx²−y² − (dxz + dyz)/2 − dz² is +0.04, with z along the axis of Vzz. These counts move charge from anions to cations, so they compare only between sites with like neighbours, and to about 0.03 electron. A positive imbalance makes Vzz more positive, but uneven p orbitals, which aren't counted, often outweigh it.", "The isomer shift is against Ir metal, from the density at the nucleus by a straight line that is fitted to the measured shifts of 7 sites. So few sites make the known error itself unsure, and five of them are complex ions, which we calculated in salts of our own choice.", "The remaining notes are on the crystal's structure and ground state.", "The magnetic order is undecided, since the lowest states are too close to rank with confidence."]}, "run_times": {"this_property": ["r²SCAN single point with electric field gradients (10 atoms, 2,352 k-points, spin-polarised): 96 s on 16 vCPUs (Intel Xeon).", "r²SCAN single point with electric field gradients on a coarser k-mesh as a check (10 atoms, 1,176 k-points, spin-polarised): 4.7 min on 4 vCPUs (Intel Xeon).", "r²SCAN single point (10 atoms, 484 k-points, spin-polarised): 2.5 min on 4 vCPUs (AMD EPYC).", "Together these used 54 vCPU-minutes."]}}